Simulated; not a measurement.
{"formula": "LaP", "space_group": "Fm-3m", "property": "an insulator's gap by self-consistent GW, with excitons in the screening", "method": {"name": "QSGW with the vertex, starting from the crystal as relaxed in r²SCAN", "program": "Our DFT code; VASP 6.6.1", "in_general": "Quasiparticle self-consistent GW, with a vertex that adds the attraction between electrons and holes to its screening, and so removes most of plain QSGW's excess. A like method missed measured gaps by 0.3 eV on average over 101 crystals (Großmann and colleagues, 2025). Spin–orbit coupling and phonons, which both narrow gaps, are left out. Our DFT code calculates the first step and VASP the further cycles. Our own scripts extrapolate the first step in plane waves and k-points, add the cycles' change, corrected for their coarse mesh, and interpolate onto denser bands."}, "values": {"band_gap_by_QSGW_with_the_vertex_in_eV": null, "least_direct_gap_by_QSGW_with_the_vertex_in_eV": null}, "structure": {"cell": {"a": 6.071}, "sites": [["La", "4a", 0, 0, 0], ["P", "4b", 0.5, 0.5, 0.5]], "relaxed_in": "r²SCAN", "starting_structure": "a measured one from the Crystallography Open Database"}, "notes_on_the_results": {"notes": ["QSGW with the vertex: no result, since HSE06, from which it starts, or one of its cycles leaves this crystal with no gap, or one under 0.1 eV, and so would screen it as a metal. It counts as no value, but in a run on 64 k-points, with no correction, the gap in successive cycles was 0.07, 0.01, 0.01, 0.01, 0.01, −0.01, −0.14 eV."]}, "run_times": {"this_calculation": ["Our DFT code, G₀W₀@HSE06 quasiparticle energies with their ground state, 3 runs (2 atoms, 135 bands, 100 eV screening cutoff): from 23 s (4×4×4 k-mesh) to 3.0 min (7×7×7 k-mesh) on 4 vCPUs (AMD EPYC), summing to 4.2 min.", "Our DFT code, G₀W₀@HSE06 quasiparticle energies with their ground state, 2 runs (2 atoms, 4×4×4 k-mesh): 5.6 min (541 bands, 260 eV screening cutoff) and 6.4 min (1,024 bands, 400 eV screening cutoff) on 16 vCPUs.", "Our DFT code, HSE06 ground state for G₀W₀, with its SCF unconverged (2 atoms, 2×2×2 k-mesh): 5 s on 4 vCPUs (AMD EPYC).", "Our DFT code, HSE06 ground state for G₀W₀, unfinished (2 atoms, 2×2×2 k-mesh): 5 s on 4 vCPUs (AMD EPYC)."]}}